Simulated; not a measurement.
{"formula": "YOF", "space_group": "Pnma", "property": "Seebeck coefficient against doping and temperature", "of": {"carriers": "holes"}, "method": {"name": "Boltzmann equation at a constant relaxation time, on r²SCAN's bands with spin–orbit coupling", "program": "The DFT code and BoltzTraP2 26.3.1", "known_error": "In our only tests with gaps over 1 eV in r²SCAN, on three oxides and TiCoSb, whose gaps reach 2.2 eV, it fell short of all 14 measured coefficients, typically by a third."}, "notes": ["BoltzTraP2 interpolated the bands from 249 k-points that symmetry leaves distinct, and misses further points near the edges by about 2 meV.", "Each mass is that of one parabolic band with as many holes and the same conductivity or Seebeck coefficient.", "The values without an axis are for grains of all orientations side by side.", "While one sign of carrier conducts, the coefficient depends on how the relaxation time changes with energy, and not on its length. The second set of values has scattering in proportion to the density of states, which in doped crystals missed measurements by more, nearly always falling short, and sometimes had the wrong sign.", "Doping only moves the Fermi level in the static crystal's bands, which is crude at 10²¹ per cm³. Phonon drag and polarons are left out, and whether the crystal can be so doped or so heated isn't calculated.", "The remaining notes are on the crystal's structure and ground state.", "The gap in r²SCAN is typically 20 to 30% too narrow, by our tests."], "caution": "Some of these results are doubtful; see the notes after them.", "structure": {"cell": {"a": 7.617, "b": 3.798, "c": 5.41}, "sites": [["Y", "4c", 0.128, 0.25, 0.2118], ["O", "4c", 0.3605, 0.25, 0.4831], ["F", "4c", 0.3939, 0.25, 0.9834]], "relaxed_in": "r²SCAN", "starting_structure": "a calculated one from the Open Quantum Materials Database"}, "values": {"net_doping_per_cm3": [1e+18, 1e+19, 1e+20, 1e+21], "seebeck_coefficient_microvolt_per_K": {"300 K": [683, 486, 293, 145], "600 K": [815, 617, 420, 234], "900 K": [865, 667, 469, 274]}, "seebeck_coefficient_with_scattering_by_density_of_states_microvolt_per_K": {"300 K": [611, 413, 218, 46], "600 K": [718, 520, 322, 138], "900 K": [787, 589, 391, 200]}, "seebeck_coefficient_by_axis_microvolt_per_K": {"a": {"300 K": [680, 482, 289, 141], "600 K": [809, 611, 414, 229], "900 K": [857, 658, 460, 265]}, "b": {"300 K": [669, 471, 277, 121], "600 K": [787, 589, 392, 207], "900 K": [852, 654, 456, 264]}, "c": {"300 K": [750, 553, 361, 208], "600 K": [875, 677, 479, 284], "900 K": [902, 704, 505, 306]}}, "conductivity_over_relaxation_time_1e18_per_ohm_m_s": {"300 K": [0.0095, 0.095, 0.93, 7.7], "600 K": [0.0065, 0.065, 0.65, 6.0], "900 K": [0.0049, 0.049, 0.49, 4.7]}, "conductivity_over_relaxation_time_by_axis_1e18_per_ohm_m_s": {"a": {"300 K": [0.017, 0.17, 1.6, 13], "600 K": [0.011, 0.11, 1.1, 9.9], "900 K": [0.008, 0.08, 0.8, 7.6]}, "b": {"300 K": [0.0092, 0.091, 0.88, 6.7], "600 K": [0.0052, 0.052, 0.51, 4.4], "900 K": [0.0035, 0.035, 0.35, 3.3]}, "c": {"300 K": [0.0028, 0.028, 0.28, 3.3], "600 K": [0.0034, 0.034, 0.34, 3.5], "900 K": [0.0032, 0.032, 0.32, 3.2]}}, "fermi_level_below_the_valence_band_top_eV": {"300 K": [-0.14, -0.08, -0.02, 0.06], "600 K": [-0.36, -0.24, -0.12, 0.01], "900 K": [-0.6, -0.43, -0.25, -0.06]}, "conductivity_mass_in_electron_masses": {"300 K": [3.0, 3.0, 3.0, 3.7], "600 K": [4.3, 4.3, 4.4, 4.7], "900 K": [5.7, 5.7, 5.7, 6.0]}, "seebeck_mass_in_electron_masses": {"300 K": [4.4, 4.4, 4.5, 5.8], "600 K": [6.0, 6.0, 6.1, 6.4], "900 K": [5.9, 5.9, 5.9, 5.9]}, "highest_power_factor_over_relaxation_time_1e10_W_per_m_K2_s": {"300 K": 16, "600 K": 33, "900 K": 35}, "doping_at_that_power_factor_per_cm3": {"300 K": 1e+21, "600 K": 1e+21, "900 K": 1e+21}, "seebeck_coefficient_at_that_power_factor_microvolt_per_K": {"300 K": 145, "600 K": 234, "900 K": 274}, "gap_of_these_bands_eV": 6.01}, "ground_state": {"method": "r²SCAN", "program": "dft", "energy_above_hull_meV_per_atom": 13, "magnetic_order": "none"}, "notes_on_the_results": {"notes": ["The bands have a gap of 6.01 eV, against a gap of 6.01 eV without spin–orbit coupling.", "Within 0.3 eV of their top, the valence bands have maxima at Γ (one valley), at the zone-boundary point k = (0, 0.5, 0.5) (one valley, shared by 2 bands, 0.10 eV lower), at a point near k = (0.5, 0.25, 0) (2 valleys, 0.12 eV lower) and at the zone-boundary point k = (0.5, 0.5, 0) (one valley, shared by 2 bands, 0.24 eV lower). Here k is in the reciprocal axes of the conventional cell. Valleys with a barrier of under 15 meV between them count as one.", "The highest power factor is sought among the dopings of 10¹⁷ to 10²¹ per cm³ that give the coefficient the carriers' own sign, and leave the Fermi level within 0.5 eV of the gap. At 300, 600 and 900 K it is still rising at one of those limits.", "The remaining notes are on the crystal's structure and ground state.", "The crystal lies 13 meV per atom above another structure of this formula, a measured one (COD 2106385) in space group R-3m."]}, "run_times": {"this_property": ["r²SCAN+SOC single point with band energies, 2 runs (12 atoms, 60 k-points): 11 s (bands at 60 k-points) and 29 s (bands at 229 k-points) on 16 vCPUs (AMD EPYC).", "BoltzTraP2, band interpolation and Boltzmann transport (12 atoms, 17 bands, 249 irreducible k-points): 6 s on 4 vCPUs (Intel Xeon).", "BoltzTraP2, band interpolation and search for valleys (12 atoms, 17 bands, 249 irreducible k-points): 2 s on 4 vCPUs (Intel Xeon).", "Together these used 11 vCPU-minutes."]}}